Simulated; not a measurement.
{"formula": "MnIr3Al2", "space_group": "P-3m1", "property": "relaxed structure and formation energy", "method": {"name": "r²SCAN", "program": "our DFT code", "known_error": "On magnetic metals in our tests, it missed measured formation enthalpies by 0.08 eV per atom and volumes by 2% on average. Its competing phases and elements may have used any of our builds. Put on one zero, their energies agreed within 0.13 meV per atom in nine of ten, but about one magnetic run in fifty ended in another state."}, "notes": ["A learned potential took the relaxation's first steps, and DFT finished it. No distortion of lower symmetry was looked for, except any that an order of spins or orbitals brings, so the crystal may be unstable against one.", "The values with spin–orbit coupling rest on a further run, with no atom moved and the spins started along c. All the others leave it out. In our tests on six compounds, our DFT code and VASP differed by 0.01 eV per atom on average in the coupling's effect on the formation energy.", "The hull is built from a list of measured and predicted phases of these elements, in the same method. Most of those were relaxed by a learned potential and then loosely by DFT, which in a few left the potential's cell as it was.", "In our tests the cohesive energies of 22 transition metals missed by 0.4 eV per atom on average, and a compound carries its elements' errors in proportion.", "The states at the Fermi level are averaged over about 0.1 eV.", "A label such as Ir1 counts that element's sites, in the structure's order.", "The formation energy is relative to antiferromagnetic δ-Mn (lower in r²SCAN than its usual form), fcc Ir and fcc Al.", "Our list of phases has no other structure of this formula, so none was compared.", "r²SCAN can give a metal moments that are too large, or that the real one lacks, and can choose the wrong order."], "values": {"formation_energy_eV_per_atom": -0.866, "energy_above_hull_meV_per_atom": 0, "cohesive_energy_eV_per_atom": 6.16, "band_gap_eV": 0.0, "states_at_fermi_level_per_eV_per_atom": 0.23, "unenhanced_sommerfeld_coefficient_mJ_per_K2_per_mol_of_atoms": 0.55, "density_g_per_cm3": 13.93, "volume_Å3_per_atom": 13.62, "magnetic_order": "antiferromagnetic", "kind_of_order_is_decided_in_this_method": true, "net_moment_μB_per_formula_unit": 0.0, "formation_energy_with_spin_orbit_eV_per_atom": -0.84, "band_gap_with_spin_orbit_eV": 0.0, "states_at_fermi_level_with_spin_orbit_per_eV_per_atom": 0.24, "dimensions_of_bonding": 3, "is_polar": false, "nearest_neighbours_Å": {"Ir–Al": 2.58, "Mn–Ir": 2.61}, "neighbours": {"Mn": "8 Ir (2 at 2.61 and 6 at 2.62 Å) and 6 Al at 2.99 Å", "Ir1": "2 Mn at 2.61 Å, 6 Al at 2.62 Å and 6 Ir at 2.98 Å", "Ir2": "5 Al (3 at 2.58, 1 at 2.60 and 1 at 2.62 Å), 3 Mn at 2.62 Å and 6 Ir (3 at 2.98 and 3 at 3.06 Å)", "Al": "8 Ir (3 at 2.58, 1 at 2.60 and 4 at 2.62 Å), 3 Mn at 2.99 Å and 3 Al at 3.05 Å"}, "lowest_mixture_of_other_formulas": [{"formula": "MnIr6Al5", "space_group": "Cmmm", "share_of_atoms": 0.8, "formation_energy_eV_per_atom": -0.962, "structure_is_from": "Alexandria"}, {"formula": "MnIr", "space_group": "P4/mmm", "share_of_atoms": 0.2, "formation_energy_eV_per_atom": -0.471, "structure_is_by_analogy": true}], "energy_above_that_mixture_meV_per_atom": -2}, "structure": {"cell": {"a": 4.252, "c": 5.22}, "sites": [["Mn", "1a", 0, 0, 0], ["Ir", "1b", 0, 0, 0.5], ["Ir", "2d", "1/3", "2/3", 0.175], ["Al", "2d", "1/3", "2/3", 0.6734]], "relaxed_in": "r²SCAN", "before_relaxation": {"source": "a guess, made by putting other elements into another crystal's structure, and relaxing or resizing it with learned potentials", "space_group": "P-3m1", "cell": {"a": 4.255, "c": 5.207}, "sites": [["Mn", "1a", 0, 0, 0], ["Ir", "1b", 0, 0, 0.5], ["Ir", "2d", "1/3", "2/3", 0.1731], ["Al", "2d", "1/3", "2/3", 0.6726]]}}, "notes_on_the_results": {"notes": ["The relaxed crystal is itself among the listed phases, one built by analogy with a form of MnNi₃Al₂.", "Its electrons could fill whole bands, but these overlap the next by at least 1.38 eV."]}, "run_times": {"relaxation_and_ground_state": ["The learned potential PET-OMat, first guess at the structure, which DFT may not use (6 atoms): 9 s on 4 vCPUs (AMD EPYC).", "Our DFT code, r²SCAN single point, 6 runs (spin-polarised): from 4 s (6 atoms, 135 k-points) to 20 s (6 atoms, 1,152 k-points) on 4 vCPUs, summing to 66 s.", "Our DFT code, r²SCAN single point, 5 runs (spin-polarised): from 8 s (12 atoms, 288 k-points, light settings) to 21 s (24 atoms, 144 k-points, light settings) on 16 vCPUs (AMD EPYC), summing to 68 s.", "Our DFT code, r²SCAN relaxation, 2 runs (spin-polarised, 5 steps): 8 s (12 atoms, 243 k-points) and 10 s (6 atoms, 525 k-points) on 16 vCPUs (AMD EPYC).", "Our DFT code, r²SCAN single point with band energies (12 atoms, 576 k-points, bands at 192 k-points, spin-polarised): 18 s on 16 vCPUs (AMD EPYC).", "Our DFT code, r²SCAN single point with density of states (12 atoms, 144 k-points, 1,152-point k-mesh for the density of states, spin-polarised): 13 s on 16 vCPUs (AMD EPYC).", "Our DFT code, r²SCAN+SOC single point with density of states (12 atoms, 144 k-points, 1,152-point k-mesh for the density of states): 27 s on 16 vCPUs (AMD EPYC).", "Together these used 43 vCPU-minutes."]}}